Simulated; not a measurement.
{"material": "amorphous SiO₂/largely crystalline HfO₂ with an oxide layer of 75% Al and 25% Ce", "family": "dipole layers between amorphous silica and largely crystalline hafnia", "design": {"dopant": "Al", "codopant": "Ce", "share": 25}, "added_cations_1e14_per_cm2": {"Al": 5.44, "Ce": 1.81}, "method": "Learned potentials made this structure. NEP89 quenched the two films, and PET-MAD relaxed them, and then, with every mass set to 25 u, melted the middle of the stack at 5000 K, held it at 3200 K for 4.5 ps, cooled it to 1400 K in 9 ps and then to 100 K, and relaxed it. r²SCAN at 500 eV (PAW, Γ point, dipole correction) then relaxed it for up to 12 steps, towards 0.12 eV/Å. Atoms tagged 0 stayed where the potentials put them, and those tagged 2 moved as one body. The undoped stacks' and crystalline oxides' values were calculated beforehand in the DFT code, with the same PAW files. A threshold shift is the vacuum step of a blank, which is the same stack with a layer of HfO₂, less this stack's.", "check_against_measurements": "This method missed its check: for six elements, differences between mean shifts were 0.32 V off, where 0.25 was allowed and predicting no change gives 0.44. That supports a large change's direction, and not its size. The other quantities are unchecked. Measured with Al alone, in other stacks: +40 mV for each 10¹⁴/cm² (Suarez-Segovia et al., IEEE Electron Device Letters), and +0.12 V for 0.56 nm of its oxide (Zheng et al., IEEE Transactions on Electron Devices, 2022). No measured shift was compared for Ce.", "limits": "There is no silicon channel, gate metal or fixed charge, and the layer was put at the interface by hand. The potentials have no explicit long-range electrostatics. PET-MAD's energies favour large dipoles more than r²SCAN's do, so it probably exaggerates differences between layers. The slab's free faces can set its gap. The melt's height is fixed by an assumed volume for each oxide, which the added thickness mostly repeats.", "note": "This is one small glass. Its step scatters from glass to glass by 0.6 to 1.2 V, depending on the layer, so only the mean of many is a prediction. A state's shares are as the DFT code divides it among the atoms, and another division would give other shares.", "zero_of_the_shifts": "The blank only adds HfO₂ to HfO₂, which should shift nothing, yet its vacuum step lies 0.26 ± 0.05 V from that of the stack with no layer, for an unknown cause. So the zero of these shifts is unsure by about that much, and those from the blank were mostly more negative than the measured ones. This layer's mean shift is negative from the blank and positive from the stack with no layer, so the calculation doesn't show which way it moves a threshold.", "threshold_shift_of_all_cells_V": {"mean": -0.021, "standard_error": 0.073, "cells": 122, "mean_from_the_stack_with_no_layer": 0.248}, "left_out_of_the_mean_because": "the gap was under 0.2 eV", "r2SCAN": {"vacuum_step_hafnia_less_silica_eV": -0.649, "slab_gap_eV": 0.057, "highest_filled_state_shares": {"O": 0.94, "Si": 0.0, "Hf": 0.06, "Al": 0.01, "Ce": 0.0}, "lowest_empty_state_shares": {"O": 0.03, "Si": 0.0, "Hf": 0.0, "Al": 0.0, "Ce": 0.97}, "threshold_shift_V": -0.733, "largest_force_left_eV_per_angstrom": 0.115, "dopants": {"Al": {"effective_coordination_number": 3.93, "oxygen_bond_angstrom": 1.778, "share_of_its_oxygens_on_Si": 0.5, "share_of_its_oxygens_on_Hf": 0.33}, "Ce": {"effective_coordination_number": 3.95, "oxygen_bond_angstrom": 2.174, "share_of_its_oxygens_on_Si": 0.7, "share_of_its_oxygens_on_Hf": 0.4}}, "Si_O_Si_bridges": 39, "oxygens_on_one_Si": 18, "O_O_bonds": 0}, "structure_from_the_learned_potentials": {"cell_angstrom": [10.5, 10.5, 29.0], "elements": "O O O O O O O O Si O Si O O O Si O Si O O Si O Si O O Si Si Si O O O Si O O O Si O Si O O O Si O O O O O O O O Si Si Si Si O Si O O O O Si O O Si O Si O Si O O O Si Si Hf O O Hf Hf O O O O Hf O O O O O Hf O Hf O O O O Hf O O Hf O Hf O Hf O O O O O O Hf O O O O Hf Hf Hf O Hf O O Hf O O O Hf O Hf O O O Hf Hf O O Hf O Hf O O O Hf O Hf O O Al Al Ce Al O O O O O O Ce Al O O O O Al O Al O", "tags": "001010101101101100101000000111100101010101101000101000101111001110101011212122221212212111121121211212122211222212112122112122122122112111121211111111111111111111111", "positions_angstrom": [[5.346, 7.885, 5.605], [6.791, 5.822, 6.006], [8.045, 9.338, 10.021], [0.037, 2.566, 6.821], [5.626, 3.434, 13.231], [3.437, 4.273, 8.24], [8.073, 2.253, 12.987], [1.665, 0.792, 5.853], [3.757, 8.897, 11.518], [9.849, 0.325, 9.883], [1.586, 2.216, 6.615], [7.213, 5.008, 9.895], [10.394, 8.36, 11.169], [2.336, 8.826, 7.351], [8.224, 0.381, 9.46], [1.762, 3.542, 10.072], [7.77, 0.373, 6.454], [4.191, 5.452, 5.982], [6.121, 0.643, 12.516], [1.474, 7.513, 7.828], [6.316, 7.531, 10.0], [8.383, 5.905, 6.275], [7.542, 0.557, 8.049], [5.347, 9.317, 7.802], [9.937, 8.491, 6.065], [5.214, 8.133, 8.916], [2.143, 9.734, 5.99], [1.418, 4.124, 14.843], [4.822, 8.566, 12.717], [4.071, 8.607, 9.954], [9.398, 9.574, 10.929], [5.153, 6.782, 8.001], [8.458, 3.424, 8.14], [2.145, 2.013, 13.311], [2.932, 2.97, 9.055], [3.56, 0.009, 11.648], [5.375, 6.476, 6.404], [5.63, 10.472, 17.168], [8.534, 5.994, 7.9], [2.384, 8.11, 11.848], [9.028, 3.075, 6.642], [6.741, 1.833, 15.174], [9.845, 4.656, 9.949], [8.937, 9.77, 6.155], [1.073, 5.931, 11.368], [9.098, 7.178, 5.528], [3.725, 9.862, 5.549], [1.899, 6.135, 7.048], [7.544, 1.409, 10.523], [8.52, 4.809, 9.011], [6.545, 6.155, 10.857], [2.922, 4.879, 6.809], [5.168, 9.394, 6.173], [10.449, 7.977, 7.52], [0.93, 1.835, 18.815], [0.84, 8.941, 5.286], [5.121, 5.581, 11.37], [0.026, 4.171, 17.029], [6.358, 9.482, 14.756], [1.762, 3.649, 13.374], [6.382, 10.398, 5.74], [2.355, 1.893, 8.002], [1.232, 7.459, 10.943], [4.14, 2.361, 9.899], [7.673, 0.977, 12.094], [8.192, 1.866, 5.946], [2.423, 1.016, 14.611], [2.261, 3.598, 6.017], [1.643, 7.373, 9.396], [8.988, 4.465, 5.791], [0.654, 4.45, 10.864], [6.975, 2.928, 14.011], [3.958, 2.456, 23.289], [4.891, 2.565, 17.882], [2.669, 4.209, 23.659], [3.075, 6.021, 19.614], [1.293, 4.208, 22.189], [0.17, 9.458, 21.892], [7.95, 5.951, 21.698], [7.945, 9.453, 21.698], [0.161, 9.249, 18.639], [3.955, 9.456, 23.289], [4.077, 4.897, 16.326], [5.424, 5.957, 21.891], [5.109, 7.706, 23.71], [8.662, 4.497, 19.608], [2.697, 9.456, 21.706], [3.859, 1.018, 17.282], [7.582, 6.27, 12.117], [10.433, 5.056, 18.852], [0.255, 1.296, 17.406], [7.915, 7.705, 23.65], [3.947, 0.451, 19.263], [7.137, 5.67, 17.406], [1.292, 7.709, 22.191], [9.056, 6.846, 18.748], [2.664, 0.706, 23.66], [8.21, 7.446, 16.92], [1.313, 4.687, 20.146], [3.96, 5.956, 23.287], [6.366, 0.805, 20.045], [6.544, 4.208, 22.184], [6.776, 7.871, 20.046], [10.355, 7.709, 23.714], [5.111, 4.207, 23.711], [2.667, 7.709, 23.662], [7.905, 2.507, 17.614], [3.786, 4.235, 20.093], [9.203, 9.456, 23.282], [2.7, 5.96, 21.705], [0.173, 2.459, 21.893], [5.419, 9.458, 21.894], [2.307, 2.564, 18.286], [9.205, 2.457, 23.282], [5.656, 9.539, 19.066], [0.243, 9.868, 16.604], [5.106, 0.708, 23.713], [2.255, 9.411, 19.363], [7.913, 0.709, 23.646], [10.354, 0.707, 23.71], [2.34, 4.084, 16.68], [8.958, 0.568, 19.71], [7.916, 4.21, 23.659], [6.416, 3.817, 20.045], [6.536, 0.708, 22.181], [7.947, 2.465, 21.698], [8.932, 9.174, 19.629], [0.176, 5.959, 21.898], [10.358, 4.206, 23.712], [1.347, 0.746, 19.97], [1.29, 0.708, 22.189], [9.205, 5.955, 23.284], [9.932, 8.101, 16.282], [8.792, 10.291, 12.285], [6.539, 7.708, 22.18], [4.021, 8.376, 19.217], [4.618, 2.58, 19.814], [7.662, 9.102, 18.016], [2.309, 10.006, 17.38], [2.698, 2.454, 21.707], [7.098, 5.808, 19.442], [5.421, 2.458, 21.893], [8.204, 2.442, 19.597], [8.8, 0.288, 16.023], [1.636, 7.607, 20.095], [7.449, 5.827, 13.788], [7.002, 0.223, 15.969], [4.161, 1.996, 11.921], [4.748, 5.038, 12.962], [5.61, 7.522, 16.491], [10.264, 2.846, 19.283], [7.788, 4.246, 14.52], [3.897, 0.364, 14.356], [5.625, 6.125, 14.041], [1.978, 5.65, 17.937], [9.273, 2.585, 16.201], [6.051, 7.698, 14.846], [1.185, 0.062, 14.901], [3.164, 4.272, 12.816], [2.779, 2.048, 15.831], [5.058, 5.986, 18.83], [5.219, 10.046, 13.56], [0.52, 3.734, 12.321], [5.31, 5.893, 17.093], [7.773, 7.132, 14.898]]}, "structure_after_r2SCAN": {"cell_angstrom": [10.5, 10.5, 29.0], "elements": "O O O O O O O O Si O Si O O O Si O Si O O Si O Si O O Si Si Si O O O Si O O O Si O Si O O O Si O O O O O O O O Si Si Si Si O Si O O O O Si O O Si O Si O Si O O O Si Si Hf O O Hf Hf O O O O Hf O O O O O Hf O Hf O O O O Hf O O Hf O Hf O Hf O O O O O O Hf O O O O Hf Hf Hf O Hf O O Hf O O O Hf O Hf O O O Hf Hf O O Hf O Hf O O O Hf O Hf O O Al Al Ce Al O O O O O O Ce Al O O O O Al O Al O", "tags": "001010101101101100101000000111100101010101101000101000101111001110101011212122221212212111121121211212122211222212112122112122122122112111121211111111111111111111111", "positions_angstrom": [[5.346, 7.885, 5.605], [6.791, 5.822, 6.006], [7.947, 9.319, 10.006], [0.037, 2.566, 6.821], [5.493, 3.388, 13.268], [3.437, 4.273, 8.24], [7.929, 2.206, 13.029], [1.665, 0.792, 5.853], [3.631, 8.954, 11.416], [9.773, 0.284, 9.932], [1.586, 2.216, 6.615], [7.222, 5.015, 9.912], [10.251, 8.276, 11.148], [2.336, 8.826, 7.351], [8.163, 0.369, 9.482], [1.753, 3.53, 10.084], [7.77, 0.373, 6.454], [4.191, 5.452, 5.982], [5.997, 0.606, 12.519], [1.474, 7.513, 7.828], [6.251, 7.504, 10.047], [8.383, 5.905, 6.275], [7.542, 0.557, 8.049], [5.347, 9.317, 7.802], [9.937, 8.491, 6.065], [5.214, 8.133, 8.916], [2.143, 9.734, 5.99], [1.326, 4.153, 14.887], [4.684, 8.636, 12.601], [4.008, 8.6, 9.883], [9.285, 9.521, 10.943], [5.153, 6.782, 8.001], [8.458, 3.424, 8.14], [1.986, 2.018, 13.38], [2.932, 2.97, 9.055], [3.373, 0.071, 11.439], [5.375, 6.476, 6.404], [5.454, 10.509, 17.28], [8.534, 5.994, 7.9], [2.253, 8.201, 11.787], [9.028, 3.075, 6.642], [6.585, 1.793, 15.223], [9.856, 4.67, 9.928], [8.937, 9.77, 6.155], [1.069, 5.922, 11.39], [9.098, 7.178, 5.528], [3.725, 9.862, 5.549], [1.899, 6.135, 7.048], [7.456, 1.381, 10.541], [8.52, 4.809, 9.011], [6.496, 6.118, 10.89], [2.922, 4.879, 6.809], [5.168, 9.394, 6.173], [10.449, 7.977, 7.52], [0.727, 1.842, 18.911], [0.84, 8.941, 5.286], [5.078, 5.502, 11.375], [-0.19, 4.155, 17.09], [6.174, 9.427, 14.849], [1.654, 3.662, 13.42], [6.382, 10.398, 5.74], [2.355, 1.893, 8.002], [1.138, 7.446, 10.928], [4.11, 2.394, 9.97], [7.553, 0.941, 12.109], [8.192, 1.866, 5.946], [2.328, 1.008, 14.657], [2.261, 3.598, 6.017], [1.584, 7.343, 9.393], [8.988, 4.465, 5.791], [0.642, 4.447, 10.868], [6.839, 2.884, 14.058], [3.786, 2.495, 23.437], [4.677, 2.621, 18.059], [2.497, 4.248, 23.807], [2.856, 5.998, 19.754], [1.121, 4.247, 22.337], [-0.001, 9.497, 22.04], [7.778, 5.99, 21.846], [7.773, 9.492, 21.846], [-0.003, 9.266, 18.758], [3.783, 9.495, 23.438], [3.919, 4.902, 16.446], [5.252, 5.996, 22.039], [4.937, 7.745, 23.858], [8.463, 4.51, 19.711], [2.525, 9.495, 21.854], [3.693, 1.056, 17.47], [7.487, 6.236, 12.186], [10.242, 5.043, 18.943], [0.06, 1.267, 17.51], [7.743, 7.744, 23.798], [3.768, 0.515, 19.443], [6.942, 5.682, 17.563], [1.12, 7.748, 22.339], [8.909, 6.838, 18.852], [2.492, 0.745, 23.808], [8.081, 7.457, 17.07], [1.094, 4.715, 20.276], [3.789, 5.995, 23.435], [6.198, 0.892, 20.188], [6.372, 4.246, 22.332], [6.604, 7.912, 20.183], [10.184, 7.748, 23.862], [4.939, 4.246, 23.859], [2.495, 7.748, 23.81], [7.624, 2.423, 17.771], [3.581, 4.246, 20.261], [9.032, 9.495, 23.43], [2.529, 5.999, 21.853], [0.001, 2.497, 22.041], [5.248, 9.497, 22.042], [2.075, 2.582, 18.331], [9.033, 2.496, 23.43], [5.52, 9.571, 19.216], [0.134, 9.85, 16.724], [4.935, 0.746, 23.861], [2.104, 9.446, 19.515], [7.742, 0.748, 23.795], [10.182, 0.746, 23.859], [2.186, 4.093, 16.759], [8.776, 0.591, 19.838], [7.744, 4.248, 23.808], [6.226, 3.857, 20.198], [6.365, 0.747, 22.329], [7.775, 2.504, 21.846], [8.789, 9.214, 19.776], [0.004, 5.998, 22.046], [10.186, 4.244, 23.861], [1.158, 0.788, 20.087], [1.118, 0.747, 22.337], [9.033, 5.994, 23.432], [9.787, 8.102, 16.393], [8.658, 10.237, 12.296], [6.367, 7.747, 22.329], [3.889, 8.469, 19.315], [4.448, 2.601, 20.0], [7.497, 9.106, 18.146], [2.159, 10.022, 17.526], [2.527, 2.493, 21.855], [6.899, 5.825, 19.59], [5.249, 2.497, 22.041], [7.993, 2.465, 19.75], [8.616, 0.265, 16.135], [1.493, 7.64, 20.23], [7.325, 5.811, 13.86], [6.82, 0.202, 16.072], [4.008, 1.951, 11.98], [4.658, 5.015, 12.972], [5.412, 7.508, 16.615], [10.053, 2.855, 19.354], [7.633, 4.208, 14.573], [3.764, 0.402, 14.148], [5.486, 6.137, 14.06], [1.786, 5.61, 18.042], [9.033, 2.552, 16.391], [5.917, 7.632, 15.001], [1.121, 0.036, 15.013], [3.07, 4.239, 12.842], [2.739, 2.011, 15.88], [4.848, 6.009, 18.982], [5.139, 9.991, 13.574], [0.452, 3.735, 12.322], [5.125, 5.896, 17.252], [7.62, 7.066, 15.039]]}, "run_times": ["melt and quench of 2 cells with the learned potential PET-MAD, 64 runs (165 atoms): 2,062 to 5,563 s each on 4 vCPUs (AMD EPYC, Intel Xeon).", "r²SCAN relaxation, 128 runs (165 atoms): 349 to 7,947 s each on 16 vCPUs (AMD EPYC, Intel Xeon).", "HSE06 single point, 4 runs (165 atoms): 695 to 924 s each on 16 vCPUs (AMD EPYC)."]}